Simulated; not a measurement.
{"title": "H₂O breaking the Ge–Ge back bond of (*Ge)(*GeH)₂Ge(OH), on Ge(110), with one H on each top Ge atom", "sort": "cleavage of a back bond", "process": "chemical etching, by neutral molecules or atoms in a vacuum, with no ions, light or solvent", "equation": "(*Ge)(*GeH)₂Ge(OH) + H₂O(g) → (*GeH)₂Ge(OH)₂ + *GeH", "notation": "A star marks an atom that is bound to the rest of the solid, a dot a dangling bond, and (g) one molecule or atom in the gas.", "surface": "Ge(110), with one H on each top Ge atom. On the reacting Ge atom, OH took the place of H.", "molecules": ["H₂O, water"], "series": [{"series": "A molecule breaks one of a surface atom's bonds (the proton's relay: none; the surface: Ge(110), with one H on each top Ge atom; the site: 1; the bond: to *Ge (a back bond); the atom's end groups: (OH); the atom's bonds to the solid: 3)", "what_changes": "the etchant", "here": "H₂O"}, {"series": "A molecule breaks one of a surface atom's bonds (the etchant: H₂O; the surface: Ge(110), with one H on each top Ge atom; the site: 1; the bond: to *Ge (a back bond); the atom's end groups: (OH); the atom's bonds to the solid: 3)", "what_changes": "the proton's relay", "here": "none"}, {"series": "A molecule breaks one of a surface atom's bonds (the etchant: H₂O; the proton's relay: none; the surface: Ge(110), with one H on each top Ge atom; the site: 1; the atom's end groups: (OH); the atom's bonds to the solid: 3; the kind of bond: one to the solid)", "what_changes": "the bond", "here": "to *Ge (a back bond)"}, {"series": "A molecule breaks one of a surface atom's bonds (the etchant: H₂O; the proton's relay: none; the surface: Ge(110), with one H on each top Ge atom; the site: 1; the bond: to *Ge (a back bond); the atom's bonds to the solid: 3)", "what_changes": "the atom's end groups", "here": "(OH)"}, {"series": "A molecule breaks one of a surface atom's bonds (the etchant: H₂O; the proton's relay: none; the atom's end groups: (OH); the atom's bonds to the solid: 3; the kind of bond: one to the solid)", "what_changes": "the surface and its site, and where an atom has unlike bonds the one that breaks", "here": "Ge(110), with one H on each top Ge atom; site 1; (*Ge)(*GeH)₂Ge(OH); bond to *Ge (a back bond)"}, {"series": "A molecule breaks one of a surface atom's bonds (the etchant: H₂O; the proton's relay: none; the surface: Ge(110), with one H on each top Ge atom; the site: 1; the atom's end groups at first: (OH); the kind of bond: one to the solid; the earlier steps' gas: H₂O)", "what_changes": "the number of earlier steps on that atom, and where an atom has unlike bonds the one that breaks", "here": "0, (*Ge)(*GeH)₂Ge(OH), bond to *Ge (a back bond)"}], "method": {"slab": "The slab was cut from the bulk crystal, with 5 atomic layers and an H-capped back. The lowest layer and its H are held. For this record DFT relaxed all but the 24 held atoms of the slab's 85 (Ge₆₀H₂₄O), in a periodic cell of 12.00 by 11.31 Å at 90° (1.36 nm²) that is 27.5 Å high. The cell's sides and the held atoms' places were set beforehand, with our DFT code, another plane-wave PAW code.", "dft": "Plane-wave PAW DFT in VASP 6.6.1, with a cutoff of 500 eV, a 2×2 mesh of k-points shifted from Γ by 0.5 and 0.5 of a step, Gaussian smearing of 0.01 eV and a dipole correction. Each gas is one molecule in a box, at the same cutoff. The PAW datasets are VASP's Ge_GW, Ge_d, H_GW and O_GW_new, whose projectors are applied in real space on slabs. Of an element's two, the one with the d shell as valence is for its atoms in the bonds that the search named, those that leave, those bound to N, O or F before the step, and a gas's. Structures were converged on r²SCAN+rVV10's own forces, to 0.045 eV/Å unless a doubt says otherwise, by our optimiser, in which a learned potential only chooses the next point. Each energy is then a single point from a fresh start, with its total moment held at a whole number. Where a closed shell on a slab had orbitals that polarise easily, or a narrow gap, a start with opposed moments was tried too, and a triplet if that won, if the gap was narrow or, in r²SCAN+rVV10, if one atom had filled and empty levels close together. A molecule with a small gap was tried at other total moments. Other methods began from r²SCAN+rVV10's moments, and on a slab kept an open shell's total. The lowest state is given, and that search can miss a lower one. The values in HSE06-D3(BJ), rev-vdW-DF2 and RPBE are such single points on r²SCAN+rVV10's structures, and not those methods' own minima or saddles. RPBE has no dispersion term, so can put a state that dispersion binds, as it does a large adsorbed molecule, far too high. Short launches in RPBE start each run, seed its spins, and print the charges of r²SCAN+rVV10's orbitals, which they then hold still. Their energies and forces, of which VASP can warn, aren't used. HSE06's exact exchange is on VASP's coarser grid (PRECFOCK = Fast), which by an estimate puts about 1% of such cases off by 0.02 to 0.05 eV, or over 10% of a small value.", "search": "Paths were searched with the potential PET-MAD (PET-MAD-S 1.6, learned from r²SCAN without spin), with D3(BJ) added. From 1 choice of reacting atoms it relaxed 112 poses with the bonds half made, tried to climb from 16 of them to saddles, and drove the bonds from 10 other starts, and found 16 paths, repeats included. 3 of the lowest paths were then tried in DFT. The record gives one that runs downhill from the gas if there is one, and otherwise the lowest, preferring those without side reactions. Each saddle has a negative curvature in DFT, and was followed down on both sides. A lower path, or another reaction altogether, may exist. Any barrier between the gas and the path's start wasn't searched for in DFT. Beside those counts, a second search from 38 new starts, with another learned potential, offered DFT one further path. The path that is given came from it. The lowest product was also sought by a second search, from new starts. DFT also relaxed an adsorbed form that an earlier search had met on this surface, for this step or another. That gave the adsorbed complex.", "clusters": "A value “on a cluster” is the slab's in HSE06-D3(BJ), plus the named method's less HSE06-D3(BJ)'s on H18Ge7O2, which is cut from each structure around the reacting atoms, with H on its 13 cut bonds. A gas is its own cluster. Those runs are PySCF's, all-electron and scalar-relativistic (X2C), with density fitting and no counterpoise correction. The functionals are in x2c-TZVPPall with added diffuse functions, and the VV10 and rVV10 terms are evaluated on densities that were converged without them. Whatever the cluster leaves out, such as most of a molecule's binding by dispersion, stays the hybrid's. As a test of the cut, the change from r²SCAN+rVV10 to HSE06-D3(BJ) in the reaction energy differs by 0.03 eV between cluster and slab, or 8% of that value. In six steps of deposition, ωB97M-V's values on a cluster lay a mean 0.07 eV (6%) from its values on the whole slab in our DFT code, mostly binding more, and 0.19 eV (25%) for one adsorption.", "zero_point_terms": "They are harmonic, from the vibrations of 14 atoms at and around the reacting bonds, with all the others held. DFT's are from central differences of 0.03 Å, which soften the turning of an X–H, so that a free H₂'s or HF's reads up to about 200i cm⁻¹. "}, "known_errors": ["Where 17 saddles from the same search were set against experiments, mostly for small molecules on silicon and metals, r²SCAN+rVV10's energy from the gas was off by 0.38 eV on average (70% of their mean size), and too low in 16. Against seven measured activation energies of eliminations from silanes, halodisilanes and germanes in the gas, r²SCAN+rVV10 with zero-point terms was off by 0.18 eV on average (8%), and missed our mark on the changes between like reactions (0.28 eV off, or about 100% of their mean size). On those molecules ωB97M-V (7%) and CCSD(T) (5%) met our marks. The highest step of one atom's removal didn't predict the measured activation energies of eight whole etches of Si and SiO₂, and missed our mark. Three of those, all by halogens or their atoms, had a stage for which no path to a stable product was found, and the other five were off by 0.8 eV on average (about 80%). These checks, and any counts of repeated searches, are from calculations in our DFT code, another code. The quickest 26 of 28 steps that were searched afresh in both codes had the same sort of outcome, though in one a search found only a part of the path. Their r²SCAN+rVV10 barriers and other energies differed by a mean 0.018 eV (under 2%), and by at most 0.05 eV but for two reaction energies (0.13 and 0.28 eV), whose searches probably found different products. The other 2 weren't compared.", "In a random 44 steps with a whole barrier, a harder search from another seed moved that by a mean 0.04 eV (3%), and lowered no highest saddle by over 0.05 eV, but in two it found only a barrier 0.3 or 0.5 eV (5 or 48%) higher. Of eight with a partial or stray path, it lowered one by 1.05 eV (75% of those barriers' mean). Of 11 with no barrier, it gave a saddle in one. ", "Energies are electronic ones, extrapolated to no smearing, with no zero-point, thermal or entropy terms and no spin–orbit coupling. They hold for this slab and coverage, and the slab's size wasn't varied for this case."], "doubts": ["Some of these results are doubtful; see the notes after them."], "reacting_bonds": {"mechanism_searched": "The reacting Ge atom gains OH, and the Ge atom from which it parts gains H.", "site_and_mechanism": "directly", "bonds_to_form": ["Ge49–O86", "Ge45–H87"], "bonds_to_break": ["O86–H87", "Ge49–Ge45"]}, "outcome": "One saddle was found on the path.", "values": [{"quantity": "barrier, for a part of the step", "definition": "The energy of the saddle less that of the adsorbed complex. The path itself starts 0.05 eV above the latter, and no barrier between those two was calculated.", "eV": {"r²SCAN+rVV10": 1.44, "HSE06-D3(BJ)": 1.61, "rev-vdW-DF2": 1.35, "RPBE": 1.47, "ωB97M-V on a cluster": 1.65}, "agreement": "The slab's 3 methods with dispersion span 0.26 eV, or 18% of r²SCAN+rVV10's value.", "zero_point_term_to_add_eV": {"r²SCAN+rVV10": -0.13}}, {"quantity": "saddle's energy from the gas, for a part of the step", "definition": "The energy of the saddle less that of the reactants apart. It's negative where the saddle lies below the gas's level.", "eV": {"r²SCAN+rVV10": 1.07, "HSE06-D3(BJ)": 1.27, "rev-vdW-DF2": 1.0, "RPBE": 1.36, "ωB97M-V on a cluster": 1.3}, "agreement": "The slab's 3 methods with dispersion agree on the sign, and span 0.27 eV, or 25% of r²SCAN+rVV10's value. RPBE, without dispersion, has the same sign as r²SCAN+rVV10.", "zero_point_term_to_add_eV": {"r²SCAN+rVV10": -0.06}}, {"quantity": "reverse barrier, for a part of the step", "definition": "The energy of the saddle less that of the path's end.", "eV": {"r²SCAN+rVV10": 0.77, "HSE06-D3(BJ)": 0.81, "rev-vdW-DF2": 0.69, "RPBE": 0.82, "ωB97M-V on a cluster": 0.96}, "agreement": "The slab's 3 methods with dispersion span 0.12 eV, or 16% of r²SCAN+rVV10's value.", "zero_point_term_to_add_eV": {"r²SCAN+rVV10": -0.05}}, {"quantity": "adsorption energy", "definition": "The energy of the adsorbed complex less that of the reactants apart. It's negative where the gas binds, before it reacts. Only places near the reacting sites were searched.", "eV": {"r²SCAN+rVV10": -0.37, "HSE06-D3(BJ)": -0.34, "rev-vdW-DF2": -0.35, "RPBE": -0.11, "ωB97M-V on a cluster": -0.35}, "agreement": "The slab's 3 methods with dispersion agree on the sign, and span 0.03 eV, or 8% of r²SCAN+rVV10's value. RPBE, without dispersion, has the same sign as r²SCAN+rVV10.", "zero_point_term_to_add_eV": {"r²SCAN+rVV10": 0.07}}, {"quantity": "reaction energy", "definition": "The energy of the path's end less that of the reactants apart. It's negative where the step releases energy. The product is the minimum in which this path ends, and may not be the lowest.", "eV": {"r²SCAN+rVV10": 0.3, "HSE06-D3(BJ)": 0.46, "rev-vdW-DF2": 0.31, "RPBE": 0.54, "ωB97M-V on a cluster": 0.35}, "agreement": "The slab's 3 methods with dispersion agree on the sign, and span 0.16 eV, or 53% of r²SCAN+rVV10's value. RPBE, without dispersion, has the same sign as r²SCAN+rVV10.", "zero_point_term_to_add_eV": {"r²SCAN+rVV10": -0.02}}], "notes": ["Where two minima follow each other on the path, the saddle between them wasn't located. They can differ in conformation or in bonding.", "A separate search over sites and conformers found no product of this equation alone that lies more than 0.05 eV below this path's.", "No rate is given, since the barrier or the vibrations that were calculated don't support one."], "states": {"about": "All of these are r²SCAN+rVV10's, unless a key names another method. An atom's number is its place in the cell, and a bonded neighbour is any atom within about 1.3 times the sum of the covalent radii, which at a saddle can be a mere contact. Energies count from the surface before the step, with any arriving gas far away. An imaginary wavenumber is from DFT's curvature along a direction that the optimiser's model gave, so its size is roughly a lower limit. Stiff vibrations are the harmonic ones above 1300 cm⁻¹, of the atoms around the reacting bonds alone. A slab's gap and edges are those of the whole thin slab at its k-points, surface states and underside included, so they aren't the material's own. Those points omit Γ, so they can overstate even the slab's gap, and serve only to compare states. Where a molecule has no bound empty level, its LUMO is a state of its box. The dipole is the whole cell's, and is positive where its positive end is on top. Bader's charges are left out where their basins were doubtful, and on a slab with covalent bonds between like atoms, where their signs can mislead. Hirshfeld's are on another scale, and are usually several times smaller. ", "in_order": [{"state": "the surface before the step", "is": "a minimum", "lengths_Å": {"Ge49–Ge45": 2.45}, "stiff_vibrations_per_cm": [2067, 2072, 3742], "bonded_neighbours_Å": {"Ge45": "Ge49 2.45, Ge28 2.45, Ge37 2.45, Ge39 2.45", "Ge49": "O84 1.81, Ge57 2.43, Ge55 2.44, Ge45 2.45"}, "hirshfeld_charges_e": {"Ge45": -0.01, "Ge49": 0.17}, "gap_eV": {"r²SCAN+rVV10": 2.12, "HSE06-D3(BJ)": 2.47}, "band_edges_from_the_vacuum_eV": {"r²SCAN+rVV10": {"highest_filled": -5.12, "lowest_empty": -3.0}, "HSE06-D3(BJ)": {"highest_filled": -5.3, "lowest_empty": -2.83}}, "dipole_e_Å": -0.13}, {"state": "the arriving gas", "is": "a molecule of H₂O", "lengths_Å": {"O86–H87": 0.96}, "stiff_vibrations_per_cm": [1629, 3778, 3882], "bonded_neighbours_Å": {"O86": "H87 0.96, H88 0.96", "H87": "O86 0.96"}, "hirshfeld_charges_e": {"O86": -0.31, "H87": 0.15}, "homo_lumo_gap_eV": {"r²SCAN+rVV10": 7.19, "HSE06-D3(BJ)": 7.95}}, {"state": "the adsorbed complex", "is": "a minimum off the path, the lowest that was found with the gas whole, which may lie at another site", "energy_eV": -0.37, "lengths_Å": {"O86–H87": 0.96, "H88–O84": 1.82, "O86–O84": 2.76}, "stiff_vibrations_per_cm": [1643, 2065, 2089, 3556, 3732, 3837], "bonded_neighbours_Å": {"O84": "H85 0.97, Ge49 1.83", "O86": "H87 0.96, H88 0.97", "H87": "O86 0.96", "H88": "O86 0.97"}, "hirshfeld_charges_e": {"O84": -0.28, "O86": -0.3, "H87": 0.15, "H88": 0.1}, "gap_eV": {"r²SCAN+rVV10": 2.12, "HSE06-D3(BJ)": 2.46}, "dipole_e_Å": -0.06}, {"state": "the path's start", "is": "a minimum", "energy_eV": -0.32, "lengths_Å": {"Ge49–O86": 4.6, "Ge45–H87": 5.7, "O86–H87": 0.96, "Ge49–Ge45": 2.44}}, {"state": "intermediate 1", "is": "a minimum", "energy_eV": 1.03, "lengths_Å": {"Ge49–O86": 1.99, "Ge45–H87": 2.08, "O86–H87": 1.04, "Ge49–Ge45": 3.67}}, {"state": "the saddle", "is": "a saddle", "energy_eV": 1.07, "lengths_Å": {"Ge49–O86": 1.92, "Ge45–H87": 1.83, "O86–H87": 1.21, "Ge49–Ge45": 3.78}, "angles_deg": {"H87–O86–Ge49": 96, "Ge45–Ge49–O86": 53, "O86–H87–Ge45": 178, "Ge49–Ge45–H87": 30}, "imaginary_wavenumber_per_cm": 691, "stiff_vibrations_per_cm": [1321, 2022, 2057, 3667, 3789], "bonded_neighbours_Å": {"Ge45": "H87 1.83, Ge37 2.45, Ge39 2.45, Ge28 2.45", "Ge49": "O84 1.79, O86 1.92, Ge57 2.45, Ge55 2.46", "O86": "H88 0.97, H87 1.21, Ge49 1.92", "H87": "O86 1.21, Ge45 1.83"}, "hirshfeld_charges_e": {"Ge45": -0.05, "Ge49": 0.32, "O86": -0.19, "H87": 0.03}, "gap_eV": {"r²SCAN+rVV10": 1.94, "HSE06-D3(BJ)": 2.3}, "dipole_e_Å": 0.09}, {"state": "the path's end", "is": "a minimum", "energy_eV": 0.3, "lengths_Å": {"Ge49–O86": 1.79, "Ge45–H87": 1.54, "O86–H87": 2.4, "Ge49–Ge45": 3.91}, "stiff_vibrations_per_cm": [2038, 2044, 2076, 3768, 3809], "bonded_neighbours_Å": {"Ge45": "H87 1.54, Ge28 2.43, Ge37 2.44, Ge39 2.44", "Ge49": "O86 1.79, O84 1.80, Ge57 2.47, Ge55 2.47", "O86": "H88 0.97, Ge49 1.79", "H87": "Ge45 1.54"}, "hirshfeld_charges_e": {"Ge45": 0.06, "Ge49": 0.32, "O86": -0.3, "H87": -0.07}, "gap_eV": {"r²SCAN+rVV10": 2.14, "HSE06-D3(BJ)": 2.49}, "dipole_e_Å": -0.06}]}, "structures": {"about": "Positions in Å of the reacting groups and the atoms that hold them, with the vacuum along +z. The minima and saddles are r²SCAN+rVV10's. The slab is periodic in its plane, so two bonded atoms may be printed a cell apart.", "the path's start": "Ge28 6.00 1.41 11.24; Ge37 3.99 -1.43 13.22; Ge39 8.01 -1.44 13.23; Ge45 6.00 -0.04 13.22; Ge49 6.00 1.44 15.16; Ge55 3.98 2.82 15.20; Ge57 8.01 2.82 15.20; O84 6.00 0.35 16.63; O86 6.08 -2.14 18.05; H87 5.19 -2.22 18.42; H88 6.03 -1.35 17.48", "the saddle": "Ge28 6.00 1.38 11.29; Ge37 4.06 -1.41 13.18; Ge39 7.93 -1.42 13.20; Ge45 6.00 0.07 13.36; Ge49 6.00 2.47 16.27; Ge55 3.82 3.05 15.29; Ge57 8.19 3.06 15.34; O84 5.96 2.78 18.03; O86 6.12 0.56 16.35; H87 6.05 0.38 15.16; H88 5.35 0.15 16.76", "the path's end": "Ge28 6.00 1.40 11.18; Ge37 4.00 -1.42 13.24; Ge39 8.01 -1.42 13.24; Ge45 6.00 -0.04 13.13; Ge49 6.01 2.18 16.34; Ge55 3.89 2.98 15.35; Ge57 8.12 2.98 15.35; O84 6.01 2.71 18.07; O86 6.03 0.42 16.64; H87 6.00 0.95 14.30; H88 6.00 0.29 17.60"}, "notes_on_the_results": {"doubts": ["Ge49–Ge45 parted between the path's start and intermediate 1, where no saddle was located, so the saddles given are those of other parts of the step.", "Intermediate 1 lies 1.35 eV above the path's start. No path up to it was converged, so a higher saddle may lie there."]}, "run_times": ["relaxations with the learned potential PET-MAD and D3(BJ) (85 atoms): 67 s on 8 vCPUs (AMD EPYC).", "search for the step's paths with the learned potential PET-MAD and D3(BJ) (88 atoms): 2,620 s on 16 vCPUs (AMD EPYC).", "starts for a second search with the learned potential PET-MAD and D3(BJ) (88 atoms): 347 s on 8 vCPUs (AMD EPYC).", "searches for saddles and their ends with a learned potential, and not DFT (88 atoms): 32 s on one shared H100.", "single points on a second search's paths with the learned potential PET-MAD and D3(BJ) (88 atoms): 50 s on 4 vCPUs (AMD EPYC).", "search for the lowest product with the learned potential PET-MAD and D3(BJ) (88 atoms): 510 s on 16 vCPUs (Intel Xeon).", "first guesses at the step's saddles with the learned potential PET-MAD and D3(BJ) (88 atoms): 337 s on 16 vCPUs (AMD EPYC).", "relaxations with a learned potential, and not DFT (88 atoms): 32 s on one shared H100.", "checks of the proposed structures with the learned potential PET-MAD and D3(BJ) (88 atoms): 16 s on 8 vCPUs (AMD EPYC).", "single points of a molecule or a capped cluster in HSE06-D3(BJ), ωB97M-V, r²SCAN+rVV10, in a triple-zeta basis, in PySCF, 4 runs (24 to 27 atoms): 208 to 343 s each on 16 vCPUs (AMD EPYC, Intel Xeon).", "single points of a molecule or a capped cluster in HSE06-D3(BJ), ωB97M-V, r²SCAN+rVV10, in a triple-zeta basis, in PySCF (3 atoms): 12 s on 8 vCPUs (AMD EPYC)."]}